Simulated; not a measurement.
{"formula": "Sc2AgGa", "space_group": "Fm-3m", "property": "Bader charges", "method": {"name": "r²SCAN, with Bader's analysis of the density", "program": "our DFT code", "known_error": "In our tests on over 100 crystals, our DFT code's and VASP's mean charges of an element differed by 0.01 e in the median, and by about 0.3 e at most, in perchlorates, where our DFT code's match a calculation with all the electrons."}, "notes": ["A Bader charge is not an oxidation state: in a salt it's usually smaller, and in an alloy it also counts how the atoms share the space.", "Our own script averages the atoms' charges, and gives any maximum of the density on a bond between two like atoms of a non-metal or metalloid to those atoms.", "Electrons between the atoms, as in an electride, count as an atom's unless the density has a maximum there."], "structure": {"cell": {"a": 6.771}, "sites": [["Sc", "8c", 0.25, 0.25, 0.25], ["Ag", "4a", 0, 0, 0], ["Ga", "4b", 0.5, 0.5, 0.5]], "relaxed_in": "r²SCAN", "starting_structure": "a calculated one from the Open Quantum Materials Database"}, "values": {"mean_charges_e": {"Sc": 1.5, "Ag": -1.41, "Ga": -1.59}, "mean_basin_volumes_Å3": {"Sc": 12.1, "Ag": 26.3, "Ga": 27.1}}, "ground_state": {"method": "r²SCAN", "program": "our DFT code", "energy_above_hull_meV_per_atom": 17, "magnetic_order": "none"}, "run_times": {"this_property": ["Our DFT code, r²SCAN single point with Bader charges (4 atoms, 14×14×14 k-mesh): 11 s on 4 vCPUs (AMD EPYC)."]}}